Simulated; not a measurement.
{"formula": "CaMn0.25Ti0.75O3", "space_group": "Pnma", "property": "random alloy", "of": {"alloy": "CaMn1-xTixO3", "x": 0.75}, "method": {"name": "r²SCAN+U (U = 1.7 eV on Mn and 1.4 eV on Ti) on a special quasirandom cell of 80 atoms, at 0 K and without the entropy of mixing; the gap is HSE06's without spin–orbit coupling, from that cell's highest filled level to its lowest empty one", "program": "The DFT code, and icet 4.0 for the arrangement", "known_error": "In our tests on 44 magnetic insulators of 3d metals, HSE06 missed the measured gap, mostly an edge of absorption, by 0.7 eV on average, and was usually too wide."}, "notes": ["The gap is that of one small arrangement, whose outermost levels may lie on a few atoms, so it can differ in a larger cell.", "In our tests two codes' mixing energies differed by up to 1.3 meV per atom, which here would be 0.03 eV in the interaction parameter.", "r²SCAN+U can choose the wrong magnetic order for an end member, or give one to a crystal that really has none.", "The cell holds only 4 Mn atoms, so it is a rough stand-in for a random alloy.", "The distances are means over each shared site's 6 nearest atoms.", "The formation energy is relative to fcc Ca, Mn's fitted energy, Ti's fitted energy and O₂'s fitted energy."], "values": {"band_gap_eV": 3.46, "mixing_energy_meV_per_atom": -3.5, "interaction_parameter_eV_per_shared_site": -0.094, "formation_energy_eV_per_atom": -3.23, "net_spin_moment_μB_per_atom": 0.0, "mean_sizes_of_spin_moments_in_atomic_spheres_μB": {"Mn": 2.57}, "density_g_per_cm3": 4.17, "volume_Å3_per_atom": 10.96, "volume_above_vegards_law_percent": 0.1, "mean_nearest_neighbour_distances_Å": {"Mn–O": 1.91, "Ti–O": 1.95}}, "structure": {"cell": {"a": 5.412, "b": 7.582, "c": 5.339}, "sites": [["Ca", "4c", 0.0403, 0.25, 0.4918], [{"Mn": 0.25, "Ti": 0.75}, "4a", 0, 0, 0], ["O", "4c", 0.4827, 0.25, 0.5742], ["O", "8d", 0.211, 0.5388, 0.7102]], "relaxed_in": "r²SCAN+U", "starting_structure": "one between the relaxed CaMnO3 and CaTiO3, both begun in the structure of CaMnO3, which is a calculated one from the Materials Project"}, "ground_state": {"method": "r²SCAN+U", "program": "dft", "energy_above_hull_meV_per_atom": 0}, "notes_on_the_results": {"notes": ["The cell's spins were started in the antiferromagnetic order that was found for CaMnO3. No other start was tried, so a lower state may exist, and a real alloy's spins may be disordered. The mixing energy is taken from each end member's own lowest state, which for CaTiO3 has no moments.", "The structure is the supercell's average, in CaMnO3's symmetry, and the atoms lie up to 0.06 Å from its sites. A learned potential took the relaxation's first steps, and DFT finished it."]}, "run_times": {"this_property": ["r²SCAN+U single point, 6 runs (20 atoms): from 12 s (54 k-points, spin-polarised) to 19 s (96 k-points, spin-polarised, light settings) on 4 vCPUs (AMD EPYC), summing to 95 s.", "r²SCAN+U single point, 21 runs (spin-polarised): from 7 s (20 atoms, 128 k-points, light settings) to 45 s (40 atoms, 4×4×4 k-mesh, light settings) on 16 vCPUs, summing to 6.5 min.", "r²SCAN+U relaxation, 3 runs (spin-polarised, 5 steps): from 10 s (20 atoms, 96 k-points) to 23 s (40 atoms, 45 k-points) on 16 vCPUs (AMD EPYC), summing to 44 s.", "r²SCAN+U single point with band energies, 4 runs (20 atoms, 192 k-points, spin-polarised): from 16 s (bands at 17 k-points) to 26 s (bands at 104 k-points) on 16 vCPUs (AMD EPYC), summing to 87 s.", "The learned potential PET-MAD, first guess at the structure, which DFT may not use (20 atoms): 13 s on 4 vCPUs (AMD EPYC).", "r²SCAN+U single point, 2 runs (20 atoms): 18 s (36 k-points, spin-polarised) and 22 s (200 k-points) on 4 vCPUs (AMD EPYC).", "r²SCAN+U single point (80 atoms, 48 k-points, spin-polarised): 3.9 min on 16 vCPUs (AMD EPYC).", "r²SCAN+U relaxation (20 atoms, 36 k-points, 5 steps): 17 s on 4 vCPUs (AMD EPYC).", "r²SCAN+U relaxation (80 atoms, 3×3×3 k-mesh, spin-polarised, 5 steps): 3.2 min on 16 vCPUs (AMD EPYC).", "r²SCAN+U single point with band energies, 4 runs: from 11 s (20 atoms, 200 k-points, bands at 36 k-points) to 4.9 min (80 atoms, 48 k-points, bands at 36 k-points, spin-polarised) on 16 vCPUs (AMD EPYC), summing to 9.1 min.", "The learned potential PET-OMat, relaxations of the shaken end members, with the choice of their supercell (80 atoms): 48 s on 4 vCPUs (AMD EPYC).", "icet and the learned potential PET-OMat, search for a special quasirandom structure, and its relaxation to start DFT from (80 atoms): 33 s on 4 vCPUs (AMD EPYC).", "HSE06 single point (80 atoms, 8 k-points, spin-polarised): 2.1 min on 32 vCPUs (AMD EPYC).", "Together these used 8.1 vCPU-hours.", "Its runs, timed or not, include those on its pure end members."]}}